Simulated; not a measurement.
{"formula": "Tl2BaMoBr8", "space_group": "P2/m", "property": "band gap", "method": {"name": "HSE06, without phonons or spin–orbit coupling", "program": "dft", "known_error": "In our tests HSE06 and r²SCAN disagreed on which magnets are half-metals, as on Co₂MnSi and Co₂FeSi, and we have no test of one spin's gap against measurement."}, "notes": ["HSE06 exaggerates a metal's splitting of the spins, and can make a half-metal of one that really has no such gap, or no moments.", "The calculation keeps the crystal's symmetry, so it could miss a gap that needs orbitals or charges to order, or atoms to pair.", "Spin–orbit coupling, which is left out, can open a gap in a partly filled 4d or 5d shell.", "An atomic sphere holds only a third to three quarters of a 4d or 5d ion's spin.", "The remaining notes are on the crystal's structure and ground state.", "r²SCAN+U+rVV10 can choose the wrong magnetic order, or give one to a crystal that really has none."], "caution": "The crystal's structure or ground state is in some doubt; see the notes after the results.", "structure": {"cell": {"a": 6.264, "b": 9.073, "c": 7.801, "beta": 113.5}, "sites": [["Tl", "2i", 0, 0.2616, 0], ["Ba", "1g", 0.5, 0, 0.5], ["Mo", "1h", 0.5, 0.5, 0.5], ["Br", "2m", -0.0522, 0, 0.2382], ["Br", "2n", 0.0575, 0.5, 0.3091], ["Br", "4o", 0.4607, 0.2962, 0.7253]], "relaxed_in": "r²SCAN+U+rVV10 (U = 2.7 eV on Mo)", "starting_structure": "a calculated one from the Alexandria database"}, "values": {"band_gap_eV": 0.0, "gap_of_one_spin_eV": 2.57, "sizes_of_the_largest_moments_within_atomic_spheres_μB": {"Mo": 1.95}}, "ground_state": {"method": "r²SCAN+U+rVV10", "program": "dft", "energy_above_hull_meV_per_atom": 94, "band_gap_eV": 0.0, "band_gap_with_spin_orbit_eV": 0.0, "magnetic_order": "ferromagnetic"}, "notes_on_the_results": {"notes": ["It is a half-metal in HSE06: the minority spin has a gap of 2.57 eV, with the Fermi level about 0.3 eV above the gap's lower edge.", "In r²SCAN+U+rVV10 it isn't a half-metal.", "The remaining notes are on the crystal's structure and ground state.", "The crystal's relaxation moved far from the starting structure.", "The ground state's Fermi level lies about 0.5 eV below a gap of about 2.0 eV, with 1 hole between them for every 12 atoms.", "The crystal comes out as a metal with its U, which suits insulators: a U favours moments, and an order of charges or orbitals that would open a gap can be missed."]}, "run_times": {"this_property": ["HSE06 single point with band energies, 2 runs (12 atoms, 40 k-points, bands at 9 k-points, spin-polarised): 22 to 24 s each on 32 vCPUs (AMD EPYC).", "PBEsol+U single point, 6 runs (12 atoms, 6 k-points, spin-polarised): 4 to 6 s each on 4 vCPUs (AMD EPYC), summing to 31 s.", "PBEsol+U search for the lowest filling of the orbitals (12 atoms, 6 k-points, spin-polarised, light settings): 5 s on 4 vCPUs (AMD EPYC).", "Together these used 27 vCPU-minutes."]}}